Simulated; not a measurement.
{"formula": "Bi2Ge3Te6", "space_group": "R-3m", "property": "relaxed structure and formation energy", "method": {"name": "r²SCAN+rVV10", "program": "dft", "known_error": "On layered crystals in our tests, it missed measured formation enthalpies by 0.08 eV per atom and volumes by 1.9% on average. Its competing phases and elements may have used one too. Put on one zero, their energies agreed within 0.13 meV per atom in nine of ten, but about one magnetic run in fifty ended in another state."}, "notes": ["The values with spin–orbit coupling rest on a further run, with no atom moved. All the others leave it out. In our tests on four compounds of Pb, formation energies lay 0.12 eV per atom below measured enthalpies on average without the coupling, and 0.03 below with it.", "The hull is built from a list of measured and predicted phases of these elements, in the same method. Most of those were relaxed by a learned potential and then loosely by DFT, which in a few left the potential's cell as it was.", "Without spin–orbit coupling, which lowers free atoms of Tl, Pb, Bi and Po, the cohesive energy is too high.", "A label such as Ge1 counts that element's sites, in the structure's order.", "The formation energy is relative to rhombohedral Bi, diamond Ge and trigonal Te.", "Its two gaps alone don't show whether spin–orbit coupling has inverted the bands.", "Without spin–orbit coupling, the gap in r²SCAN+rVV10 of a compound of Pb, Bi or Po can be far wider than the real one, as it is in PbTe and Bi₂Te₃.", "With spin–orbit coupling a gap in r²SCAN+rVV10 is usually too narrow, unless the bands are inverted, so it needn't be nearer the real one than the gap without."], "caution": "Some of these results are doubtful; see the notes after them.", "structure": {"cell": {"a": 4.282, "c": 62.696}, "sites": [["Bi", "6c", 0, 0, 0.4475], ["Ge", "3a", 0, 0, 0], ["Ge", "6c", 0, 0, 0.2795], ["Te", "6c", 0, 0, 0.0803], ["Te", "6c", 0, 0, 0.191], ["Te", "6c", 0, 0, 0.3602]], "relaxed_in": "r²SCAN+rVV10", "before_relaxation": {"source": "a guess, made by putting other elements into another crystal's structure, and relaxing or resizing it with learned potentials", "space_group": "R-3m", "cell": {"a": 4.31, "c": 63.483}, "sites": [["Bi", "6c", 0, 0, 0.4465], ["Ge", "3a", 0, 0, 0], ["Ge", "6c", 0, 0, 0.2798], ["Te", "6c", 0, 0, 0.0796], ["Te", "6c", 0, 0, 0.1924], ["Te", "6c", 0, 0, 0.3601]]}}, "values": {"formation_energy_eV_per_atom": -0.129, "energy_above_hull_meV_per_atom": 43, "cohesive_energy_eV_per_atom": 3.07, "band_gap_eV": 0.66, "gap_is_direct": true, "least_direct_gap_eV": 0.66, "density_g_per_cm3": 7.01, "volume_Å3_per_atom": 30.16, "magnetic_order": "none", "formation_energy_with_spin_orbit_eV_per_atom": -0.091, "band_gap_with_spin_orbit_eV": 0.06, "least_direct_gap_with_spin_orbit_eV": 0.06, "dimensions_of_bonding": 2, "is_polar": false, "nearest_neighbours_Å": {"Ge–Te": 2.98, "Bi–Te": 3.04}, "neighbours": {"Bi": "6 Te (3 at 3.04 and 3 at 3.26 Å) [BiTe₆ octahedron, angles 82 to 94°]", "Ge1": "6 Te at 2.99 Å [GeTe₆ octahedron]", "Ge2": "6 Te (3 at 2.98 and 3 at 3.00 Å) [GeTe₆ octahedron]", "Te1": "3 Ge at 2.98 Å and 3 Bi at 3.26 Å", "Te2": "3 Bi at 3.04 Å", "Te3": "6 Ge (3 at 2.99 and 3 at 3.00 Å)"}, "lowest_mixture_of_other_formulas": [{"formula": "BiGeTe3", "space_group": "P-31m", "share_of_atoms": 0.909, "formation_energy_eV_per_atom": -0.189, "structure_is_by_analogy": true}, {"formula": "Ge", "share_of_atoms": 0.091}], "energy_above_that_mixture_meV_per_atom": 43}, "measured": ["Measured: band gap 0.24 eV (0 K, intrinsic conductivity against temperature).", "Measured: band gap 0.24 eV (0 K).", "Measured: density 7.15 g/cm³ (hexagonal).", "Measured: density 7.15 g/cm³ (hexagonal, experimental density).", "Measured: formation enthalpy -234 kJ/mol, or -0.22 eV/atom.", "Measured: formation enthalpy -266.9 kJ/mol (powder, 298 K, EMF of concentration cells).", "Measured: formation enthalpy -234 kJ/mol.", "Measured on Ge3Bi2Te6 (R3m): volume 28.37 Å³/atom (diffraction)."], "notes_on_the_results": {"notes": ["A learned potential took the relaxation's first steps, and DFT finished it. Its relaxation looked for no distortion of lower symmetry, except any that an order of spins or orbitals brings. A separate calculation of its harmonic phonons, in the same method, gave an imaginary mode. That may mean that the crystal would distort at 0 K. These values are for the structure as given.", "With a gap as narrow as this crystal's, r²SCAN+rVV10 can put the wrong valley lowest, as it does in Ge.", "Through its 6 Te, Bi shares edges with 6 Bi and 3 Ge, and corners with 3 Ge. Through its 6 Te, Ge1 shares edges with 12 Ge, and corners with 6 Ge (Ge–Te–Ge 180°). Through its 6 Te, Ge2 shares edges with 3 Bi and 9 Ge, and corners with 3 Bi and 3 Ge (Ge–Te–Ge 180°).", "The strongest bonds, judged by their lengths, form layers, and the shortest contact between those is Te–Te at 3.93 Å.", "Another structure of this formula, one from the Materials Project in space group R3m, lies 15 meV per atom above the crystal.", "The relaxed crystal is itself among the listed phases, one built by analogy with a form of Ge₃As₂Te₆.", "No moments survive from a start with parallel spins.", "The band gap is direct, at the zone-boundary point k = (0, 0, 1.5). Here k is in the reciprocal axes of the conventional cell."]}, "run_times": {"relaxation_and_ground_state": ["The learned potential PET-MAD, first guess at the structure, which DFT may not use (11 atoms): 11 s on 4 vCPUs (AMD EPYC).", "r²SCAN+rVV10 single point, 2 runs (11 atoms, 49 k-points): 9 s and 12 s (spin-polarised) on 4 vCPUs (AMD EPYC).", "r²SCAN+rVV10 relaxation, 2 runs (11 atoms): 11 s (64 k-points, 7 steps) and 11 s (169 k-points, 5 steps) on 16 vCPUs (AMD EPYC).", "r²SCAN+rVV10 single point with band energies, 2 runs (11 atoms, 100 k-points): 6 s (bands at 28 k-points) and 10 s (bands at 48 k-points) on 16 vCPUs (AMD EPYC).", "r²SCAN+rVV10+SOC single point with band energies, 2 runs (11 atoms, 49 k-points): 11 s (bands at 10 k-points) and 19 s (with a search for the band edges over many further k-points) on 16 vCPUs (AMD EPYC).", "Together these used 20 vCPU-minutes."]}}